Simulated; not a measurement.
{"formula": "Sc2NiSi3", "space_group": "Fmmm", "property": "Bader charges", "method": {"name": "r²SCAN, with Bader's analysis of the density", "program": "our DFT code", "known_error": "In our tests on over 100 crystals, our DFT code's and VASP's mean charges of an element differed by 0.01 e in the median, and by about 0.3 e at most, in perchlorates, where our DFT code's match a calculation with all the electrons."}, "notes": ["A Bader charge is not an oxidation state: in a salt it's usually smaller, and in an alloy it also counts how the atoms share the space.", "Our own script averages the atoms' charges, and gives any maximum of the density on a bond between two like atoms of a non-metal or metalloid to those atoms.", "Electrons between the atoms, as in an electride, count as an atom's unless the density has a maximum there."], "values": {"mean_charges_e": {"Sc": 1.59, "Ni": -1.16, "Si": -0.68}, "mean_basin_volumes_Å3": {"Sc": 11.2, "Ni": 17.4, "Si": 19.2}}, "structure": {"cell": {"a": 7.496, "b": 7.73, "c": 13.438}, "sites": [["Sc", "8f", 0.25, 0.25, 0.25], ["Sc", "8g", 0.2451, 0, 0], ["Ni", "8i", 0, 0, 0.3328], ["Si", "8i", 0, 0, 0.1711], ["Si", "16m", 0, 0.2413, 0.4144]], "relaxed_in": "r²SCAN", "starting_structure": "a calculated one from the Alexandria database"}, "ground_state": {"method": "r²SCAN", "program": "our DFT code", "energy_above_hull_meV_per_atom": 31, "magnetic_order": "none"}, "run_times": {"this_property": ["Our DFT code, r²SCAN single point with Bader charges (12 atoms, 512 k-points): 17 s on 16 vCPUs (AMD EPYC)."]}}